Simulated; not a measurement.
{"formula": "CaRh6Sn6", "space_group": "Immm", "property": "Mössbauer parameters", "of": {"nucleus": "119Sn"}, "method": {"name": "r²SCAN", "program": "dft", "known_error": "In our tests its isomer shifts missed 27 measured ones by 0.12 mm/s on average, and its splittings were typically a quarter off, and too large for tin(II)."}, "notes": ["The parameters are for atoms at rest. Velocities are for the γ ray of 23.87 keV. The splitting has the sign of eQVzz, for the excited level's tabulated quadrupole moment Q of −132 mb (Stone, IAEA, INDC(NDS)-0833, 2021). A site's number counts its element's sites in the structure's order.", "The isomer shift is against CaSnO₃ or SnO₂, from the density at the nucleus by a straight line that is fitted to the measured shifts of 27 sites. How well it ranks similar crystals hasn't been tested.", "Spin–orbit coupling is left out, which can move the gradients at and beside Sn. In our tests it moved some heavy elements' by next to nothing, and Bi's in Bi₂Se₃ by over half."], "structure": {"cell": {"a": 5.649, "b": 8.655, "c": 9.769}, "sites": [["Ca", "2a", 0, 0, 0], ["Rh", "4h", 0, 0.2485, 0.5], ["Rh", "8k", 0.25, 0.25, 0.25], ["Sn", "4g", 0, 0.3368, 0], ["Sn", "4i", 0, 0, 0.3346], ["Sn", "4j", 0.5, 0, 0.1679]], "relaxed_in": "r²SCAN", "starting_structure": "a calculated one from the Alexandria database"}, "values": {"sites": {"Sn1": {"isomer_shift_mm_per_s": 1.83, "quadrupole_splitting_mm_per_s": 1.17, "Vzz_1e21_V_per_m2": -14.1, "asymmetry": 0.01, "Vzz_axis": "along b (along its bonds to Ca and Sn)"}, "Sn2": {"isomer_shift_mm_per_s": 1.71, "quadrupole_splitting_mm_per_s": 1.92, "Vzz_1e21_V_per_m2": -22.5, "asymmetry": 0.4, "Vzz_axis": "along b"}, "Sn3": {"isomer_shift_mm_per_s": 1.67, "quadrupole_splitting_mm_per_s": 1.75, "Vzz_1e21_V_per_m2": -20.3, "asymmetry": 0.47, "Vzz_axis": "along b"}}, "mean_isomer_shift_mm_per_s": 1.74}, "ground_state": {"method": "r²SCAN", "program": "dft", "energy_above_hull_meV_per_atom": 4, "magnetic_order": "none"}, "notes_on_the_results": {"notes": ["By Löwdin's projections, Sn1's valence shell holds 1.40 s and 2.69 p electrons, of which the p orbital along the axis of Vzz holds 0.97 electrons, and the two across it 0.86 each on average; Sn2's valence shell holds 1.36 s and 2.59 p electrons, of which the p orbital along the axis of Vzz holds 1.01 electrons, and the two across it 0.79 each on average; Sn3's valence shell holds 1.35 s and 2.68 p electrons, of which the p orbital along the axis of Vzz holds 1.01 electrons, and the two across it 0.83 each on average. These counts move charge from anions to cations, so they compare only between sites with like neighbours, and to about 0.03 electron. In our tests such counts followed large changes of a gradient, but not always those of about 10%. In a few test crystals an s electron was worth about +3.6 mm/s of shift, and a p electron −0.4."]}, "run_times": {"this_property": ["r²SCAN single point with electric field gradients, 2 runs (13 atoms): 15 s (360 k-points) and 29 s (768 k-points) on 16 vCPUs (Intel Xeon).", "r²SCAN single point (13 atoms, 360 k-points): 27 s on 16 vCPUs (Intel Xeon).", "Together these used 19 vCPU-minutes."]}}